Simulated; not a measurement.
{"formula": "CsHF2", "space_group": "I4/mcm", "property": "electronic permittivity and Born charges", "method": {"name": "HSE06 perturbation theory, with the ions held, on the structure from r²SCAN", "program": "dft", "known_error": "In our tests of HSE06 on 19 crystals without moments, the electronic permittivity was typically 2% from the measured one, and at worst 35% too low, but no tested crystal was molecular or hydrogen-bonded."}, "notes": ["The indices and the reflectance, at normal incidence, hold well below the gap and above the vibrations, and the polarisability is by Clausius and Mossotti's relation. A single permittivity is a mean over directions, and the single index and the reflectance follow from the mean electronic permittivity. The principal indices are listed lowest first, and the birefringence is their spread.", "Tensors have x along a and y in the plane of a and b, and a Born tensor is that of the atom at its site's listed position, with a row for each direction of the field.", "The structure's stability wasn't tested in HSE06.", "The remaining notes are on the crystal's structure and ground state.", "The gap of a halide in r²SCAN is typically 25 to 35% too narrow, by our tests."], "structure": {"cell": {"a": 6.116, "c": 7.815}, "sites": [["Cs", "4a", 0, 0, 0.25], ["H", "4d", 0, 0.5, 0], ["F", "8h", 0.1316, 0.6316, 0]], "relaxed_in": "r²SCAN", "starting_structure": "a calculated one from the Materials Project"}, "values": {"electronic_permittivity": 2.02, "refractive_index": 1.42, "principal_refractive_indices": [1.421, 1.424, 1.424], "birefringence": 0.003, "reflectance_below_the_gap": 0.03, "electronic_polarisability_Å3_per_formula_unit": 4.44, "electronic_permittivity_tensor": [[2.03, 0, 0], [0, 2.03, 0], [0, 0, 2.02]], "born_charges_e": [{"site": "Cs", "mean": 1.3, "tensor": [[1.24, 0, 0], [0, 1.24, 0], [0, 0, 1.41]]}, {"site": "H", "mean": 0.96, "tensor": [[1.27, 0.91, 0], [0.91, 1.27, 0], [0, 0, 0.32]]}, {"site": "F", "mean": -1.13, "tensor": [[-1.26, -0.32, 0], [-0.32, -1.26, 0], [0, 0, -0.86]]}]}, "ground_state": {"method": "r²SCAN", "program": "dft", "energy_above_hull_meV_per_atom": 0, "magnetic_order": "none"}, "run_times": {"this_property": ["HSE06 single point (8 atoms, 16 k-points): 6 s on 16 vCPUs (AMD EPYC).", "HSE06 DFPT permittivity and Born charges with their ground state (8 atoms, 16 k-points, further k-points of its own for the field's response): 26 s on 16 vCPUs (Intel Xeon).", "Together these used 8.5 vCPU-minutes."]}}